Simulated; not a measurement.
{"material": "amorphous B₀.₉Hf₀.₁O₀.₉₄N₀.₄ on 4H-SiC", "family": "amorphous insulators on GaN and silicon carbide", "design": {"channel": "4H-SiC", "host": "B", "guest": "Hf", "share": 0.1, "nitrogen": 0.3}, "what": "one periodic stack of amorphous B₀.₉Hf₀.₁O₀.₉₄N₀.₄ and 4H-SiC(0001), with two interfaces", "formula": "Hf5B49C120H24N25O58Si120", "method": "Quenched from the melt with the learned potential PET-MAD, and partly relaxed in r²SCAN with the channel's inner planes held. The barriers use this stack's line-up, HSE06 edges for the channel, and dielectric-dependent PBE0 edges for the vibrating glass. The channel is two mirrored halves, whose backs are capped with hydrogen and face each other across a gap.", "check_against_measurements": {"summary": "Barriers for holes were compared with 18 photoemission values from three groups, mostly of simple oxides on GaN. A change of insulator within one group's values was 0.63 eV off, against 1.03 eV for predicting no change, but among the metal oxides alone it was hardly better than predicting no change. Barriers for electrons failed the same check (1.6 eV off, no better than no change), and oxynitrides, the interface's own dipole and the other properties are unchecked.", "properties": {"barrier for holes": {"bar": "missed, with an error in a change of 0.63 eV, where 0.5 was allowed and predicting no change gives 1.03", "least_change_taken_as_resolved": "0.65 eV"}}, "failed": {"barrier for electrons": "an error in a change of 1.63 eV, against a bar of 0.50 and 1.60 for predicting no change"}}, "known_limit": "Against 12 measured cases on GaN and SiC, ten of this method's conduction edges were within about 0.8 eV, as often high as low. MgO's was about 3 eV too low, and that of an oxide of Al and Ti 1.5 eV too high. So a change in the barrier for electrons between insulators was no better than predicting none.", "caveats": ["By our own rule, a cell is partly crystallised if its cations' strongest Bragg peak is over half a perfect crystal's. Glassy ones have 0.15 to 0.4 of it, and some lie between.", "The hybrid's gaps of these glasses can miss those of real films by about 2 eV either way. Silica's is 9.9 eV against a measured 8.9 (Afanas'ev and Stesmans, 2000), and MgO's barriers on GaN are 2.3 eV for holes and 0.1 for electrons, against a measured 1.2 and 2.8 (Supardan and colleagues, 2019)."], "quench_ps": 13.8, "partly_crystallised": false, "strongest_bragg_peak_of_the_cations": 0.122, "barriers_ev": {"electrons": 2.44, "holes": 1.686}, "r2scan_gap_at_one_k_point_ev": 2.399, "largest_force_left_ev_angstrom": 0.094, "structure_from_learned_potential": {"lattice_angstrom": [[9.228, 5.328, 0.0], [-9.228, 5.328, 0.0], [0.0, 0.0, 45.966]], "sites_fractional": [["Si", 0.0072, 0.5075, 0.5943], ["Si", 0.1672, 0.8383, 0.5942], ["Si", 0.0017, 0.9955, 0.5976], ["Si", 0.158, 0.3289, 0.596], ["Si", 0.3292, 0.6714, 0.5956], ["Si", 0.3379, 0.1704, 0.5967], ["Si", 0.4997, 0.5008, 0.595], ["Si", 0.6497, 0.8231, 0.5971], ["Si", 0.5135, 0.0097, 0.5958], ["Si", 0.6729, 0.3437, 0.5964], ["Si", 0.8345, 0.6654, 0.5952], ["Si", 0.8355, 0.171, 0.5953], ["C", 0.1681, 0.6727, 0.5807], ["C", 0.34, 0.0046, 0.5836], ["C", 0.1666, 0.1654, 0.5837], ["C", 0.3299, 0.5, 0.5841], ["C", 0.4967, 0.8369, 0.5816], ["C", 0.5016, 0.3362, 0.5824], ["C", 0.6668, 0.6671, 0.5826], ["C", 0.8297, 0.9957, 0.5855], ["C", 0.672, 0.1759, 0.582], ["C", 0.8382, 0.5035, 0.5817], ["C", 0.9981, 0.833, 0.5817], ["C", 0.9996, 0.336, 0.5814], ["Si", 0.167, 0.6679, 0.5405], ["Si", 0.3351, 0.0009, 0.5417], ["Si", 0.1665, 0.1662, 0.5419], ["Si", 0.3324, 0.4997, 0.5418], ["Si", 0.4994, 0.8342, 0.5411], ["Si", 0.5002, 0.3337, 0.5413], ["Si", 0.667, 0.6671, 0.5413], ["Si", 0.8325, 0.9984, 0.5425], ["Si", 0.6676, 0.1686, 0.5412], ["Si", 0.8341, 0.5003, 0.541], ["Si", 0.9991, 0.833, 0.5409], ["Si", 0.9996, 0.3336, 0.5408], ["C", 0.1667, 0.5, 0.5278], ["C", 0.3333, 0.8333, 0.5278], ["C", 0.1667, 1.0, 0.5278], ["C", 0.3333, 0.3333, 0.5278], ["C", 0.5, 0.6667, 0.5278], ["C", 0.5, 0.1667, 0.5278], ["C", 0.6667, 0.5, 0.5278], ["C", 0.8333, 0.8333, 0.5278], ["C", 0.6667, 1.0, 0.5278], ["C", 0.8333, 0.3333, 0.5278], ["C", 0.0, 0.6667, 0.5278], ["C", 0.0, 0.1667, 0.5278], ["Si", 0.1667, 0.5, 0.4866], ["Si", 0.3333, 0.8333, 0.4866], ["Si", 0.1667, 1.0, 0.4866], ["Si", 0.3333, 0.3333, 0.4866], ["Si", 0.5, 0.6667, 0.4866], ["Si", 0.5, 0.1667, 0.4866], ["Si", 0.6667, 0.5, 0.4866], ["Si", 0.8333, 0.8333, 0.4866], ["Si", 0.6667, 1.0, 0.4866], ["Si", 0.8333, 0.3333, 0.4866], ["Si", 0.0, 0.6667, 0.4866], ["Si", 0.0, 0.1667, 0.4866], ["C", 0.1667, 0.6667, 0.4729], ["C", 0.3333, 0.0, 0.4729], ["C", 0.1667, 0.1667, 0.4729], ["C", 0.3333, 0.5, 0.4729], ["C", 0.5, 0.8333, 0.4729], ["C", 0.5, 0.3333, 0.4729], ["C", 0.6667, 0.6667, 0.4729], ["C", 0.8333, 0.0, 0.4729], ["C", 0.6667, 0.1667, 0.4729], ["C", 0.8333, 0.5, 0.4729], ["C", 0.0, 0.8333, 0.4729], ["C", 0.0, 0.3333, 0.4729], ["Si", 0.1667, 0.6667, 0.4318], ["Si", 0.3333, 0.0, 0.4318], ["Si", 0.1667, 0.1667, 0.4318], ["Si", 0.3333, 0.5, 0.4318], ["Si", 0.5, 0.8333, 0.4318], ["Si", 0.5, 0.3333, 0.4318], ["Si", 0.6667, 0.6667, 0.4318], ["Si", 0.8333, 0.0, 0.4318], ["Si", 0.6667, 0.1667, 0.4318], ["Si", 0.8333, 0.5, 0.4318], ["Si", 0.0, 0.8333, 0.4318], ["Si", 0.0, 0.3333, 0.4318], ["C", 1.0, 0.5, 0.4183], ["C", 0.1667, 0.8333, 0.4183], ["C", 0.0, 0.0, 0.4183], ["C", 0.1667, 0.3333, 0.4183], ["C", 0.3333, 0.6667, 0.4183], ["C", 0.3333, 0.1667, 0.4183], ["C", 0.5, 0.5, 0.4183], ["C", 0.6667, 0.8333, 0.4183], ["C", 0.5, 1.0, 0.4183], ["C", 0.6667, 0.3333, 0.4183], ["C", 0.8333, 0.6667, 0.4183], ["C", 0.8333, 0.1667, 0.4183], ["Si", 1.0, 0.5, 0.3771], ["Si", 0.1667, 0.8333, 0.3771], ["Si", 0.0, 0.0, 0.3771], ["Si", 0.1667, 0.3333, 0.3771], ["Si", 0.3333, 0.6667, 0.3771], ["Si", 0.3333, 0.1667, 0.3771], ["Si", 0.5, 0.5, 0.3771], ["Si", 0.6667, 0.8333, 0.3771], ["Si", 0.5, 1.0, 0.3771], ["Si", 0.6667, 0.3333, 0.3771], ["Si", 0.8333, 0.6667, 0.3771], ["Si", 0.8333, 0.1667, 0.3771], ["C", 0.1667, 0.6667, 0.3634], ["C", 0.3333, 0.0, 0.3634], ["C", 0.1667, 0.1667, 0.3634], ["C", 0.3333, 0.5, 0.3634], ["C", 0.5, 0.8333, 0.3634], ["C", 0.5, 0.3333, 0.3634], ["C", 0.6667, 0.6667, 0.3634], ["C", 0.8333, 0.0, 0.3634], ["C", 0.6667, 0.1667, 0.3634], ["C", 0.8333, 0.5, 0.3634], ["C", 0.0, 0.8333, 0.3634], ["C", 0.0, 0.3333, 0.3634], ["H", 0.1667, 0.6667, 0.3401], ["H", 0.3333, 0.0, 0.3401], ["H", 0.1667, 0.1667, 0.3401], ["H", 0.3333, 0.5, 0.3401], ["H", 0.5, 0.8333, 0.3401], ["H", 0.5, 0.3333, 0.3401], ["H", 0.6667, 0.6667, 0.3401], ["H", 0.8333, 0.0, 0.3401], ["H", 0.6667, 0.1667, 0.3401], ["H", 0.8333, 0.5, 0.3401], ["H", 0.0, 0.8333, 0.3401], ["H", 0.0, 0.3333, 0.3401], ["Si", 0.9979, 0.496, 0.0036], ["Si", 0.1657, 0.8297, 0.0004], ["Si", 0.0034, 0.9991, 0.001], ["Si", 0.1603, 0.3234, 0.9968], ["Si", 0.3311, 0.6699, 0.0011], ["Si", 0.3449, 0.1763, 0.9984], ["Si", 0.499, 0.4969, 0.0006], ["Si", 0.6594, 0.8224, 0.9989], ["Si", 0.5047, 0.9998, 0.9989], ["Si", 0.6666, 0.3369, 0.9997], ["Si", 0.8267, 0.6651, 0.0], ["Si", 0.8315, 0.1646, 0.9997], ["C", 0.1652, 0.6653, 0.0151], ["C", 0.3355, 0.0013, 0.0114], ["C", 0.1715, 0.1674, 0.0129], ["C", 0.3278, 0.4968, 0.0107], ["C", 0.5001, 0.8333, 0.014], ["C", 0.5028, 0.3349, 0.0151], ["C", 0.6634, 0.6641, 0.0154], ["C", 0.8309, 0.9956, 0.0119], ["C", 0.6672, 0.1686, 0.0127], ["C", 0.8318, 0.5008, 0.0139], ["C", 0.9986, 0.83, 0.0129], ["C", 0.9995, 0.3273, 0.0138], ["Si", 0.1668, 0.6669, 0.0556], ["Si", 0.3341, 0.0009, 0.0539], ["Si", 0.1683, 0.1677, 0.0543], ["Si", 0.3318, 0.4989, 0.0539], ["Si", 0.5005, 0.8335, 0.0548], ["Si", 0.5006, 0.3336, 0.0553], ["Si", 0.666, 0.6663, 0.0554], ["Si", 0.8324, 0.9989, 0.0541], ["Si", 0.6665, 0.1671, 0.0544], ["Si", 0.832, 0.5001, 0.055], ["Si", 0.9995, 0.8325, 0.0546], ["Si", 0.0003, 0.3314, 0.0549], ["C", 0.1667, 0.5, 0.0684], ["C", 0.3333, 0.8333, 0.0684], ["C", 0.1667, 1.0, 0.0684], ["C", 0.3333, 0.3333, 0.0684], ["C", 0.5, 0.6667, 0.0684], ["C", 0.5, 0.1667, 0.0684], ["C", 0.6667, 0.5, 0.0684], ["C", 0.8333, 0.8333, 0.0684], ["C", 0.6667, 1.0, 0.0684], ["C", 0.8333, 0.3333, 0.0684], ["C", 0.0, 0.6667, 0.0684], ["C", 0.0, 0.1667, 0.0684], ["Si", 0.1667, 0.5, 0.1096], ["Si", 0.3333, 0.8333, 0.1096], ["Si", 0.1667, 1.0, 0.1096], ["Si", 0.3333, 0.3333, 0.1096], ["Si", 0.5, 0.6667, 0.1096], ["Si", 0.5, 0.1667, 0.1096], ["Si", 0.6667, 0.5, 0.1096], ["Si", 0.8333, 0.8333, 0.1096], ["Si", 0.6667, 1.0, 0.1096], ["Si", 0.8333, 0.3333, 0.1096], ["Si", 0.0, 0.6667, 0.1096], ["Si", 0.0, 0.1667, 0.1096], ["C", 0.1667, 0.6667, 0.1233], ["C", 0.3333, 0.0, 0.1233], ["C", 0.1667, 0.1667, 0.1233], ["C", 0.3333, 0.5, 0.1233], ["C", 0.5, 0.8333, 0.1233], ["C", 0.5, 0.3333, 0.1233], ["C", 0.6667, 0.6667, 0.1233], ["C", 0.8333, 0.0, 0.1233], ["C", 0.6667, 0.1667, 0.1233], ["C", 0.8333, 0.5, 0.1233], ["C", 0.0, 0.8333, 0.1233], ["C", 0.0, 0.3333, 0.1233], ["Si", 0.1667, 0.6667, 0.1643], ["Si", 0.3333, 0.0, 0.1643], ["Si", 0.1667, 0.1667, 0.1643], ["Si", 0.3333, 0.5, 0.1643], ["Si", 0.5, 0.8333, 0.1643], ["Si", 0.5, 0.3333, 0.1643], ["Si", 0.6667, 0.6667, 0.1643], ["Si", 0.8333, 0.0, 0.1643], ["Si", 0.6667, 0.1667, 0.1643], ["Si", 0.8333, 0.5, 0.1643], ["Si", 0.0, 0.8333, 0.1643], ["Si", 0.0, 0.3333, 0.1643], ["C", 1.0, 0.5, 0.1779], ["C", 0.1667, 0.8333, 0.1779], ["C", 0.0, 0.0, 0.1779], ["C", 0.1667, 0.3333, 0.1779], ["C", 0.3333, 0.6667, 0.1779], ["C", 0.3333, 0.1667, 0.1779], ["C", 0.5, 0.5, 0.1779], ["C", 0.6667, 0.8333, 0.1779], ["C", 0.5, 1.0, 0.1779], ["C", 0.6667, 0.3333, 0.1779], ["C", 0.8333, 0.6667, 0.1779], ["C", 0.8333, 0.1667, 0.1779], ["Si", 1.0, 0.5, 0.2191], ["Si", 0.1667, 0.8333, 0.2191], ["Si", 0.0, 0.0, 0.2191], ["Si", 0.1667, 0.3333, 0.2191], ["Si", 0.3333, 0.6667, 0.2191], ["Si", 0.3333, 0.1667, 0.2191], ["Si", 0.5, 0.5, 0.2191], ["Si", 0.6667, 0.8333, 0.2191], ["Si", 0.5, 1.0, 0.2191], ["Si", 0.6667, 0.3333, 0.2191], ["Si", 0.8333, 0.6667, 0.2191], ["Si", 0.8333, 0.1667, 0.2191], ["C", 0.1667, 0.6667, 0.2328], ["C", 0.3333, 0.0, 0.2328], ["C", 0.1667, 0.1667, 0.2328], ["C", 0.3333, 0.5, 0.2328], ["C", 0.5, 0.8333, 0.2328], ["C", 0.5, 0.3333, 0.2328], ["C", 0.6667, 0.6667, 0.2328], ["C", 0.8333, 0.0, 0.2328], ["C", 0.6667, 0.1667, 0.2328], ["C", 0.8333, 0.5, 0.2328], ["C", 0.0, 0.8333, 0.2328], ["C", 0.0, 0.3333, 0.2328], ["H", 0.1667, 0.6667, 0.2561], ["H", 0.3333, 0.0, 0.2561], ["H", 0.1667, 0.1667, 0.2561], ["H", 0.3333, 0.5, 0.2561], ["H", 0.5, 0.8333, 0.2561], ["H", 0.5, 0.3333, 0.2561], ["H", 0.6667, 0.6667, 0.2561], ["H", 0.8333, 0.0, 0.2561], ["H", 0.6667, 0.1667, 0.2561], ["H", 0.8333, 0.5, 0.2561], ["H", 0.0, 0.8333, 0.2561], ["H", 0.0, 0.3333, 0.2561], ["B", 0.7846, 0.1514, 0.9365], ["B", 0.5563, 0.9095, 0.6944], ["O", 0.3281, 0.5546, 0.8989], ["O", 0.3876, 0.3696, 0.6857], ["O", 0.3465, 0.533, 0.7146], ["B", 0.0924, 0.1563, 0.8991], ["B", 0.9645, 0.4167, 0.7709], ["B", 0.1186, 0.347, 0.9331], ["O", 0.908, 0.1332, 0.7066], ["B", 0.3572, 0.9086, 0.8334], ["B", 0.1816, 0.1395, 0.7239], ["N", 0.3451, 0.7972, 0.8528], ["B", 0.4649, 0.7868, 0.8665], ["B", 0.5713, 0.6449, 0.6456], ["N", 0.0813, 0.867, 0.6765], ["O", 0.6629, 0.8121, 0.7544], ["N", 0.5254, 0.4955, 0.9632], ["O", 0.5088, 0.9684, 0.7172], ["O", 0.4503, 0.8137, 0.6749], ["B", 0.4122, 0.4687, 0.7988], ["N", 0.2358, 0.2782, 0.7282], ["O", 0.0703, 0.7463, 0.7156], ["B", 0.188, 0.5369, 0.9005], ["B", 0.6982, 0.0902, 0.6465], ["B", 0.6776, 0.1938, 0.6921], ["O", 0.1059, 0.4963, 0.766], ["O", 0.8174, 0.0472, 0.8743], ["N", 0.5769, 0.7701, 0.6321], ["B", 0.6482, 0.6432, 0.9609], ["N", 0.841, 0.1776, 0.6334], ["B", 0.0235, 0.5189, 0.9414], ["B", 0.9898, 0.5653, 0.866], ["N", 0.317, 0.1852, 0.8413], ["B", 0.76, 0.2089, 0.791], ["B", 0.282, 0.0494, 0.7518], ["N", 0.3416, 0.4262, 0.7716], ["O", 0.79, 0.6656, 0.9646], ["O", 0.1536, 0.8477, 0.6295], ["O", 0.8991, 0.0449, 0.8267], ["B", 0.1011, 0.1268, 0.9492], ["O", 0.6532, 0.3474, 0.9634], ["B", 0.7545, 0.5172, 0.6461], ["N", 0.1223, 0.4829, 0.9284], ["O", 0.8295, 0.1695, 0.964], ["N", 0.0687, 0.681, 0.844], ["N", 0.1657, 0.0075, 0.7273], ["B", 0.4082, 0.5495, 0.8761], ["B", 0.447, 0.7661, 0.648], ["O", 0.4747, 0.6646, 0.8582], ["O", 0.3247, 0.7028, 0.9655], ["B", 0.2588, 0.776, 0.9507], ["O", 0.1201, 0.09, 0.9209], ["B", 0.3925, 0.8996, 0.7348], ["O", 0.9525, 0.5777, 0.9275], ["B", 0.6382, 0.5052, 0.8142], ["O", 0.5248, 0.9929, 0.9634], ["B", 0.1625, 0.6277, 0.6452], ["O", 0.1358, 0.6548, 0.6729], ["O", 0.027, 0.0077, 0.9657], ["B", 0.5191, 0.3544, 0.9535], ["O", 0.4544, 0.7236, 0.7834], ["O", 0.0867, 0.2768, 0.9055], ["O", 0.6962, 0.8476, 0.8047], ["O", 0.8117, 0.2957, 0.7028], ["O", 0.5531, 0.3741, 0.8295], ["B", 0.7748, 0.0243, 0.6975], ["O", 0.3082, 0.758, 0.7347], ["O", 0.5638, 0.5543, 0.7989], ["O", 0.3453, 0.413, 0.8243], ["O", 0.7885, 0.2549, 0.919], ["B", 0.1892, 0.1342, 0.853], ["O", 0.3859, 0.222, 0.9636], ["N", 0.6809, 0.882, 0.7045], ["O", 0.85, 0.4872, 0.8743], ["B", 0.6813, 0.7841, 0.7266], ["O", 0.5126, 0.5096, 0.6318], ["B", 0.9885, 0.2687, 0.6462], ["O", 0.5689, 0.0302, 0.6308], ["Hf", 0.5128, 0.8442, 0.9358], ["O", 0.4806, 0.0313, 0.8269], ["B", 0.868, 0.6799, 0.7932], ["O", 0.7347, 0.0161, 0.9232], ["B", 0.7289, 0.5938, 0.746], ["B", 0.1974, 0.6888, 0.8573], ["B", 0.7706, 0.9909, 0.8108], ["B", 0.3275, 0.4038, 0.7081], ["O", 0.7201, 0.5171, 0.6764], ["B", 0.4784, 0.3865, 0.8972], ["B", 0.6811, 0.6107, 0.6907], ["O", 0.6118, 0.6581, 0.6733], ["Hf", 0.4535, 0.173, 0.805], ["B", 0.5994, 0.7902, 0.7814], ["N", 0.135, 0.2753, 0.958], ["O", 0.9883, 0.4796, 0.9691], ["O", 0.3627, 0.9856, 0.7539], ["O", 0.6553, 0.446, 0.7504], ["N", 0.5443, 0.3665, 0.919], ["N", 0.6579, 0.258, 0.7834], ["N", 0.4302, 0.4231, 0.8734], ["B", 0.0859, 0.9046, 0.6465], ["O", 0.1697, 0.8126, 0.9646], ["O", 0.9069, 0.291, 0.7866], ["B", 0.4075, 0.3523, 0.843], ["O", 0.0028, 0.7843, 0.8012], ["Hf", 0.4968, 0.3062, 0.6615], ["O", 0.022, 0.9765, 0.6333], ["O", 0.3105, 0.8082, 0.9237], ["N", 0.56, 0.8765, 0.8889], ["O", 0.7144, 0.072, 0.8007], ["B", 0.9154, 0.2588, 0.6956], ["B", 0.7047, 0.9805, 0.8929], ["N", 0.1244, 0.5675, 0.8767], ["N", 0.682, 0.0654, 0.6784], ["B", 0.0941, 0.7829, 0.8218], ["Hf", 0.767, 0.4218, 0.9142], ["O", 0.011, 0.3255, 0.6737], ["N", 0.682, 0.3767, 0.6333], ["O", 0.237, 0.8959, 0.8185], ["O", 0.7835, 0.5698, 0.8126], ["N", 0.7021, 0.6595, 0.7203], ["O", 0.5624, 0.2101, 0.6887], ["O", 0.0392, 0.532, 0.6296], ["O", 0.1133, 0.3063, 0.6309], ["O", 0.8264, 0.6884, 0.7657], ["B", 0.7255, 0.3831, 0.7646], ["B", 0.2992, 0.2918, 0.7598], ["Hf", 0.3056, 0.5924, 0.7538], ["B", 0.0935, 0.7392, 0.6858], ["N", 0.3082, 0.6825, 0.633], ["B", 0.9229, 0.0626, 0.8555], ["O", 0.8716, 0.4562, 0.759], ["O", 0.8283, 0.6481, 0.6316], ["N", 0.0668, 0.1035, 0.8681], ["B", 0.0984, 0.8832, 0.708], ["N", 0.3161, 0.1713, 0.7699], ["N", 0.6259, 0.7684, 0.9621], ["O", 0.3549, 0.179, 0.6321]]}, "structure_after_r2scan": {"lattice_angstrom": [[9.228, 5.328, 0.0], [-9.228, 5.328, 0.0], [0.0, 0.0, 45.966]], "sites_fractional": [["Si", 0.0067, 0.5058, 0.5946], ["Si", 0.1668, 0.8368, 0.5945], ["Si", 0.0018, 0.9944, 0.5979], ["Si", 0.1574, 0.3271, 0.5964], ["Si", 0.3289, 0.6695, 0.5959], ["Si", 0.338, 0.1693, 0.5972], ["Si", 0.499, 0.4992, 0.5954], ["Si", 0.6491, 0.8217, 0.5974], ["Si", 0.5127, 0.0075, 0.5962], ["Si", 0.6728, 0.3423, 0.5965], ["Si", 0.8345, 0.6642, 0.5953], ["Si", 0.835, 0.1689, 0.5959], ["C", 0.1676, 0.6714, 0.5808], ["C", 0.3395, 0.0032, 0.5838], ["C", 0.1667, 0.1645, 0.5838], ["C", 0.3295, 0.4983, 0.5843], ["C", 0.4965, 0.8357, 0.5816], ["C", 0.5013, 0.335, 0.5824], ["C", 0.6664, 0.6656, 0.5828], ["C", 0.83, 0.9946, 0.5856], ["C", 0.6716, 0.174, 0.5822], ["C", 0.8384, 0.5025, 0.5816], ["C", 0.998, 0.832, 0.5817], ["C", 0.9991, 0.3346, 0.5816], ["Si", 0.1669, 0.6678, 0.5407], ["Si", 0.3352, 0.0006, 0.5419], ["Si", 0.1666, 0.166, 0.542], ["Si", 0.3322, 0.4992, 0.5419], ["Si", 0.4992, 0.834, 0.5412], ["Si", 0.5001, 0.3335, 0.5415], ["Si", 0.667, 0.6669, 0.5415], ["Si", 0.8325, 0.9981, 0.5426], ["Si", 0.6676, 0.1685, 0.5414], ["Si", 0.8343, 0.5001, 0.5411], ["Si", 0.999, 0.8328, 0.5411], ["Si", 0.9993, 0.3334, 0.541], ["C", 0.1667, 0.5, 0.5278], ["C", 0.3333, 0.8333, 0.5278], ["C", 0.1667, 1.0, 0.5278], ["C", 0.3333, 0.3333, 0.5278], ["C", 0.5, 0.6667, 0.5278], ["C", 0.5, 0.1667, 0.5278], ["C", 0.6667, 0.5, 0.5278], ["C", 0.8333, 0.8333, 0.5278], ["C", 0.6667, 1.0, 0.5278], ["C", 0.8333, 0.3333, 0.5278], ["C", 0.0, 0.6667, 0.5278], ["C", 0.0, 0.1667, 0.5278], ["Si", 0.1667, 0.5, 0.4866], ["Si", 0.3333, 0.8333, 0.4866], ["Si", 0.1667, 1.0, 0.4866], ["Si", 0.3333, 0.3333, 0.4866], ["Si", 0.5, 0.6667, 0.4866], ["Si", 0.5, 0.1667, 0.4866], ["Si", 0.6667, 0.5, 0.4866], ["Si", 0.8333, 0.8333, 0.4866], ["Si", 0.6667, 1.0, 0.4866], ["Si", 0.8333, 0.3333, 0.4866], ["Si", 0.0, 0.6667, 0.4866], ["Si", 0.0, 0.1667, 0.4866], ["C", 0.1667, 0.6667, 0.4729], ["C", 0.3333, 0.0, 0.4729], ["C", 0.1667, 0.1667, 0.4729], ["C", 0.3333, 0.5, 0.4729], ["C", 0.5, 0.8333, 0.4729], ["C", 0.5, 0.3333, 0.4729], ["C", 0.6667, 0.6667, 0.4729], ["C", 0.8333, 0.0, 0.4729], ["C", 0.6667, 0.1667, 0.4729], ["C", 0.8333, 0.5, 0.4729], ["C", 0.0, 0.8333, 0.4729], ["C", 0.0, 0.3333, 0.4729], ["Si", 0.1667, 0.6667, 0.4318], ["Si", 0.3333, 0.0, 0.4318], ["Si", 0.1667, 0.1667, 0.4318], ["Si", 0.3333, 0.5, 0.4318], ["Si", 0.5, 0.8333, 0.4318], ["Si", 0.5, 0.3333, 0.4318], ["Si", 0.6667, 0.6667, 0.4318], ["Si", 0.8333, 0.0, 0.4318], ["Si", 0.6667, 0.1667, 0.4318], ["Si", 0.8333, 0.5, 0.4318], ["Si", 0.0, 0.8333, 0.4318], ["Si", 0.0, 0.3333, 0.4318], ["C", 1.0, 0.5, 0.4183], ["C", 0.1667, 0.8333, 0.4183], ["C", 0.0, 0.0, 0.4183], ["C", 0.1667, 0.3333, 0.4183], ["C", 0.3333, 0.6667, 0.4183], ["C", 0.3333, 0.1667, 0.4183], ["C", 0.5, 0.5, 0.4183], ["C", 0.6667, 0.8333, 0.4183], ["C", 0.5, 1.0, 0.4183], ["C", 0.6667, 0.3333, 0.4183], ["C", 0.8333, 0.6667, 0.4183], ["C", 0.8333, 0.1667, 0.4183], ["Si", 1.0, 0.5, 0.3771], ["Si", 0.1667, 0.8333, 0.3771], ["Si", 0.0, 0.0, 0.3771], ["Si", 0.1667, 0.3333, 0.3771], ["Si", 0.3333, 0.6667, 0.3771], ["Si", 0.3333, 0.1667, 0.3771], ["Si", 0.5, 0.5, 0.3771], ["Si", 0.6667, 0.8333, 0.3771], ["Si", 0.5, 1.0, 0.3771], ["Si", 0.6667, 0.3333, 0.3771], ["Si", 0.8333, 0.6667, 0.3771], ["Si", 0.8333, 0.1667, 0.3771], ["C", 0.1667, 0.6667, 0.3634], ["C", 0.3333, 0.0, 0.3634], ["C", 0.1667, 0.1667, 0.3634], ["C", 0.3333, 0.5, 0.3634], ["C", 0.5, 0.8333, 0.3634], ["C", 0.5, 0.3333, 0.3634], ["C", 0.6667, 0.6667, 0.3634], ["C", 0.8333, 0.0, 0.3634], ["C", 0.6667, 0.1667, 0.3634], ["C", 0.8333, 0.5, 0.3634], ["C", 0.0, 0.8333, 0.3634], ["C", 0.0, 0.3333, 0.3634], ["H", 0.1667, 0.6667, 0.3401], ["H", 0.3333, 0.0, 0.3401], ["H", 0.1667, 0.1667, 0.3401], ["H", 0.3333, 0.5, 0.3401], ["H", 0.5, 0.8333, 0.3401], ["H", 0.5, 0.3333, 0.3401], ["H", 0.6667, 0.6667, 0.3401], ["H", 0.8333, 0.0, 0.3401], ["H", 0.6667, 0.1667, 0.3401], ["H", 0.8333, 0.5, 0.3401], ["H", 0.0, 0.8333, 0.3401], ["H", 0.0, 0.3333, 0.3401], ["Si", 0.0009, 0.4961, 0.0032], ["Si", 0.1656, 0.8307, 0.0007], ["Si", 0.0009, 0.9982, 0.0017], ["Si", 0.1573, 0.3212, 0.9969], ["Si", 0.3303, 0.6701, 0.0009], ["Si", 0.3446, 0.1759, 0.998], ["Si", 0.498, 0.4963, 0.0003], ["Si", 0.659, 0.8224, 0.9991], ["Si", 0.5039, 0.9991, 0.9991], ["Si", 0.6666, 0.3359, 0.9996], ["Si", 0.8271, 0.6655, 0.9998], ["Si", 0.8301, 0.1646, 0.0006], ["C", 0.1651, 0.6659, 0.0154], ["C", 0.3352, 0.0015, 0.0116], ["C", 0.1708, 0.1663, 0.0129], ["C", 0.3266, 0.4964, 0.0104], ["C", 0.4994, 0.8323, 0.0141], ["C", 0.5023, 0.3346, 0.0151], ["C", 0.6633, 0.6634, 0.0155], ["C", 0.8296, 0.9957, 0.0126], ["C", 0.6657, 0.1678, 0.0132], ["C", 0.834, 0.5008, 0.0131], ["C", 0.9981, 0.8299, 0.0132], ["C", 0.9979, 0.3264, 0.0144], ["Si", 0.1668, 0.6669, 0.0555], ["Si", 0.3341, 0.001, 0.0538], ["Si", 0.1683, 0.1675, 0.0542], ["Si", 0.3314, 0.4987, 0.0537], ["Si", 0.5003, 0.8333, 0.0548], ["Si", 0.5005, 0.3335, 0.0551], ["Si", 0.666, 0.6661, 0.0553], ["Si", 0.8318, 0.9987, 0.0543], ["Si", 0.6661, 0.167, 0.0545], ["Si", 0.8326, 0.5002, 0.0546], ["Si", 0.9993, 0.8321, 0.0547], ["Si", 0.0001, 0.3312, 0.055], ["C", 0.1667, 0.5, 0.0684], ["C", 0.3333, 0.8333, 0.0684], ["C", 0.1667, 1.0, 0.0684], ["C", 0.3333, 0.3333, 0.0684], ["C", 0.5, 0.6667, 0.0684], ["C", 0.5, 0.1667, 0.0684], ["C", 0.6667, 0.5, 0.0684], ["C", 0.8333, 0.8333, 0.0684], ["C", 0.6667, 1.0, 0.0684], ["C", 0.8333, 0.3333, 0.0684], ["C", 0.0, 0.6667, 0.0684], ["C", 0.0, 0.1667, 0.0684], ["Si", 0.1667, 0.5, 0.1096], ["Si", 0.3333, 0.8333, 0.1096], ["Si", 0.1667, 1.0, 0.1096], ["Si", 0.3333, 0.3333, 0.1096], ["Si", 0.5, 0.6667, 0.1096], ["Si", 0.5, 0.1667, 0.1096], ["Si", 0.6667, 0.5, 0.1096], ["Si", 0.8333, 0.8333, 0.1096], ["Si", 0.6667, 1.0, 0.1096], ["Si", 0.8333, 0.3333, 0.1096], ["Si", 0.0, 0.6667, 0.1096], ["Si", 0.0, 0.1667, 0.1096], ["C", 0.1667, 0.6667, 0.1233], ["C", 0.3333, 0.0, 0.1233], ["C", 0.1667, 0.1667, 0.1233], ["C", 0.3333, 0.5, 0.1233], ["C", 0.5, 0.8333, 0.1233], ["C", 0.5, 0.3333, 0.1233], ["C", 0.6667, 0.6667, 0.1233], ["C", 0.8333, 0.0, 0.1233], ["C", 0.6667, 0.1667, 0.1233], ["C", 0.8333, 0.5, 0.1233], ["C", 0.0, 0.8333, 0.1233], ["C", 0.0, 0.3333, 0.1233], ["Si", 0.1667, 0.6667, 0.1643], ["Si", 0.3333, 0.0, 0.1643], ["Si", 0.1667, 0.1667, 0.1643], ["Si", 0.3333, 0.5, 0.1643], ["Si", 0.5, 0.8333, 0.1643], ["Si", 0.5, 0.3333, 0.1643], ["Si", 0.6667, 0.6667, 0.1643], ["Si", 0.8333, 0.0, 0.1643], ["Si", 0.6667, 0.1667, 0.1643], ["Si", 0.8333, 0.5, 0.1643], ["Si", 0.0, 0.8333, 0.1643], ["Si", 0.0, 0.3333, 0.1643], ["C", 1.0, 0.5, 0.1779], ["C", 0.1667, 0.8333, 0.1779], ["C", 0.0, 0.0, 0.1779], ["C", 0.1667, 0.3333, 0.1779], ["C", 0.3333, 0.6667, 0.1779], ["C", 0.3333, 0.1667, 0.1779], ["C", 0.5, 0.5, 0.1779], ["C", 0.6667, 0.8333, 0.1779], ["C", 0.5, 1.0, 0.1779], ["C", 0.6667, 0.3333, 0.1779], ["C", 0.8333, 0.6667, 0.1779], ["C", 0.8333, 0.1667, 0.1779], ["Si", 1.0, 0.5, 0.2191], ["Si", 0.1667, 0.8333, 0.2191], ["Si", 0.0, 0.0, 0.2191], ["Si", 0.1667, 0.3333, 0.2191], ["Si", 0.3333, 0.6667, 0.2191], ["Si", 0.3333, 0.1667, 0.2191], ["Si", 0.5, 0.5, 0.2191], ["Si", 0.6667, 0.8333, 0.2191], ["Si", 0.5, 1.0, 0.2191], ["Si", 0.6667, 0.3333, 0.2191], ["Si", 0.8333, 0.6667, 0.2191], ["Si", 0.8333, 0.1667, 0.2191], ["C", 0.1667, 0.6667, 0.2328], ["C", 0.3333, 0.0, 0.2328], ["C", 0.1667, 0.1667, 0.2328], ["C", 0.3333, 0.5, 0.2328], ["C", 0.5, 0.8333, 0.2328], ["C", 0.5, 0.3333, 0.2328], ["C", 0.6667, 0.6667, 0.2328], ["C", 0.8333, 0.0, 0.2328], ["C", 0.6667, 0.1667, 0.2328], ["C", 0.8333, 0.5, 0.2328], ["C", 0.0, 0.8333, 0.2328], ["C", 0.0, 0.3333, 0.2328], ["H", 0.1667, 0.6667, 0.2561], ["H", 0.3333, 0.0, 0.2561], ["H", 0.1667, 0.1667, 0.2561], ["H", 0.3333, 0.5, 0.2561], ["H", 0.5, 0.8333, 0.2561], ["H", 0.5, 0.3333, 0.2561], ["H", 0.6667, 0.6667, 0.2561], ["H", 0.8333, 0.0, 0.2561], ["H", 0.6667, 0.1667, 0.2561], ["H", 0.8333, 0.5, 0.2561], ["H", 0.0, 0.8333, 0.2561], ["H", 0.0, 0.3333, 0.2561], ["B", 0.7862, 0.1554, 0.9375], ["B", 0.551, 0.907, 0.695], ["O", 0.3561, 0.5876, 0.8987], ["O", 0.3872, 0.3615, 0.6872], ["O", 0.3508, 0.531, 0.7151], ["B", 0.0927, 0.1662, 0.8981], ["B", 0.9645, 0.4055, 0.7706], ["B", 0.1553, 0.3574, 0.9323], ["O", 0.9039, 0.121, 0.7078], ["B", 0.363, 0.9202, 0.835], ["B", 0.1794, 0.1401, 0.7236], ["N", 0.3541, 0.8049, 0.8524], ["B", 0.477, 0.8017, 0.8659], ["B", 0.5739, 0.6435, 0.6457], ["N", 0.0795, 0.8644, 0.6768], ["O", 0.5886, 0.7439, 0.7521], ["N", 0.5273, 0.495, 0.9632], ["O", 0.4986, 0.967, 0.7166], ["O", 0.4483, 0.8085, 0.6753], ["B", 0.4227, 0.4823, 0.7996], ["N", 0.2326, 0.2777, 0.7298], ["O", 0.0791, 0.7497, 0.7161], ["B", 0.2069, 0.5447, 0.8991], ["B", 0.6967, 0.0844, 0.647], ["B", 0.6791, 0.1894, 0.692], ["O", 0.106, 0.4771, 0.765], ["O", 0.8247, 0.0717, 0.876], ["N", 0.5733, 0.7647, 0.632], ["B", 0.6478, 0.6436, 0.9607], ["N", 0.84, 0.1735, 0.6342], ["B", 0.0402, 0.5129, 0.941], ["B", 0.0035, 0.5653, 0.8647], ["N", 0.3218, 0.2043, 0.8427], ["B", 0.7544, 0.2055, 0.7923], ["B", 0.2814, 0.0499, 0.7523], ["N", 0.3545, 0.4274, 0.7728], ["O", 0.7907, 0.668, 0.9647], ["O", 0.1521, 0.8445, 0.6298], ["O", 0.8795, 0.0219, 0.8284], ["B", 0.061, 0.1171, 0.9489], ["O", 0.6561, 0.3473, 0.9636], ["B", 0.7573, 0.5149, 0.6458], ["N", 0.1377, 0.4791, 0.9262], ["O", 0.8299, 0.173, 0.9651], ["N", 0.0794, 0.6798, 0.8424], ["N", 0.1694, 0.0104, 0.7267], ["B", 0.4344, 0.5743, 0.8757], ["B", 0.4451, 0.7631, 0.6482], ["O", 0.4994, 0.6873, 0.8575], ["O", 0.3234, 0.7045, 0.9653], ["B", 0.2582, 0.7796, 0.9507], ["O", 0.0284, 0.0716, 0.92], ["B", 0.389, 0.8976, 0.7358], ["O", 0.9644, 0.5715, 0.929], ["B", 0.6468, 0.5143, 0.814], ["O", 0.5249, 0.9911, 0.9639], ["B", 0.1612, 0.6255, 0.6453], ["O", 0.1352, 0.6528, 0.6731], ["O", 0.0105, 0.0014, 0.9665], ["B", 0.5226, 0.3547, 0.9532], ["O", 0.4363, 0.7121, 0.7899], ["O", 0.18, 0.3067, 0.9053], ["O", 0.7002, 0.8556, 0.797], ["O", 0.8121, 0.2861, 0.7038], ["O", 0.5591, 0.3842, 0.8291], ["B", 0.7702, 0.0139, 0.6987], ["O", 0.3129, 0.7559, 0.7379], ["O", 0.5751, 0.5692, 0.7999], ["O", 0.3559, 0.4346, 0.8256], ["O", 0.7972, 0.2616, 0.9198], ["B", 0.19, 0.1541, 0.8521], ["O", 0.389, 0.2221, 0.9634], ["N", 0.6719, 0.8757, 0.7071], ["O", 0.8651, 0.4908, 0.8743], ["B", 0.6601, 0.7635, 0.7264], ["O", 0.5127, 0.5064, 0.6325], ["B", 0.9877, 0.2634, 0.6468], ["O", 0.5676, 0.0248, 0.6312], ["Hf", 0.5113, 0.8445, 0.9354], ["O", 0.4828, 0.05, 0.8311], ["B", 0.8763, 0.6836, 0.7923], ["O", 0.7324, 0.0206, 0.9244], ["B", 0.7346, 0.595, 0.7458], ["B", 0.2092, 0.6904, 0.8556], ["B", 0.7617, 0.9859, 0.8103], ["B", 0.3274, 0.3998, 0.7094], ["O", 0.7242, 0.5149, 0.6761], ["B", 0.4921, 0.4011, 0.8973], ["B", 0.6882, 0.6105, 0.6903], ["O", 0.6204, 0.6605, 0.673], ["Hf", 0.4532, 0.181, 0.8063], ["B", 0.5753, 0.7732, 0.7812], ["N", 0.13, 0.2705, 0.9581], ["O", 0.0206, 0.48, 0.9692], ["O", 0.3583, 0.9822, 0.7548], ["O", 0.6619, 0.4485, 0.751], ["N", 0.5528, 0.3729, 0.9191], ["N", 0.6584, 0.2605, 0.7845], ["N", 0.4517, 0.4461, 0.8734], ["B", 0.0836, 0.901, 0.6466], ["O", 0.1695, 0.8157, 0.965], ["O", 0.9008, 0.278, 0.786], ["B", 0.4159, 0.37, 0.8435], ["O", 0.0127, 0.786, 0.8], ["Hf", 0.4994, 0.3077, 0.6617], ["O", 0.021, 0.9744, 0.6336], ["O", 0.3102, 0.8136, 0.9238], ["N", 0.5654, 0.8917, 0.8888], ["O", 0.7058, 0.0735, 0.8051], ["B", 0.9149, 0.2478, 0.6966], ["B", 0.7082, 0.9952, 0.8936], ["N", 0.1389, 0.5687, 0.8752], ["N", 0.6798, 0.0578, 0.679], ["B", 0.1029, 0.7854, 0.8209], ["Hf", 0.7783, 0.4286, 0.9139], ["O", 0.0109, 0.3136, 0.6748], ["N", 0.6839, 0.3749, 0.6332], ["O", 0.2427, 0.9055, 0.8196], ["O", 0.7925, 0.5765, 0.8123], ["N", 0.707, 0.6574, 0.7197], ["O", 0.5671, 0.2101, 0.6879], ["O", 0.0381, 0.5275, 0.6299], ["O", 0.1125, 0.3025, 0.6312], ["O", 0.831, 0.6936, 0.7651], ["B", 0.7299, 0.3843, 0.7656], ["B", 0.2997, 0.2913, 0.761], ["Hf", 0.3095, 0.5874, 0.755], ["B", 0.0959, 0.7389, 0.6863], ["N", 0.3067, 0.681, 0.6332], ["B", 0.9171, 0.0677, 0.856], ["O", 0.8769, 0.4557, 0.7605], ["O", 0.8302, 0.6472, 0.6316], ["N", 0.0653, 0.1188, 0.867], ["B", 0.1018, 0.8849, 0.7081], ["N", 0.3129, 0.1686, 0.7709], ["N", 0.6218, 0.7658, 0.9625], ["O", 0.3568, 0.1794, 0.6325]]}, "definitions": "The barrier for holes is the channel's valence edge less the insulator's, and that for electrons is the insulator's conduction edge less the channel's. By our own rule, the glass's valence edge passes over one filled level for every 20 anions, which in oxides usually puts it 0.2 to 0.7 eV under the highest, and with nitrogen can put it further. Its conduction edge passes over up to as many empty levels that are spread over fewer than ten atoms.", "run_times": ["r²SCAN and HSE06 on the channel's crystal (8 atoms): 8 s on 16 vCPUs (Intel Xeon).", "melt, quench and vibrations of the glass with PET-MAD, 6 runs (134 atoms): 1,932 to 4,497 s each on 4 vCPUs (AMD EPYC, Intel Xeon).", "r²SCAN relaxation of the glass in the DFT code, 6 runs (134 atoms): 381 to 824 s each on 16 vCPUs (AMD EPYC, Intel Xeon).", "levels of the glass in the DFT code, once with HSE06 and twice with dielectric-dependent PBE0, 6 runs (134 atoms): 260 to 467 s each on 16 vCPUs (AMD EPYC).", "melt and quench of the insulator on the channel with PET-MAD, 10 runs (305 atoms): 695 to 1,688 s each on 16 vCPUs (AMD EPYC, Intel Xeon).", "r²SCAN relaxation of the stack in the DFT code, 10 runs (401 atoms): 182 to 498 s each on 16 vCPUs (AMD EPYC, Intel Xeon)."]}